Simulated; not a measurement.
{"formula": "CaNiAgGe", "space_group": "P4/nmm", "property": "plasma frequency and Fermi velocity", "method": {"name": "r²SCAN", "program": "The DFT code and BoltzTraP2 26.3.1", "known_error": "In our tests on 28 metals, its plasma frequencies missed the measured ones by 13% in the median and were mostly too high, most of all in the magnets Fe and FeSn, at 1.7 and 2.6 times the measured."}, "notes": ["BoltzTraP2 interpolated the bands from 315 irreducible k-points. The sums over the Fermi surface are at 300 K, without spin–orbit coupling. The plasma frequency is Drude's, unscreened. All electrons are taken to have one mean free path λ, which isn't calculated. Correlations that make electrons heavier are left out."], "structure": {"origin_choice": 2, "cell": {"a": 3.974, "c": 10.01}, "sites": [["Ca", "2c", 0.25, 0.25, 0.2454], ["Ni", "2a", 0.75, 0.25, 0], ["Ag", "2b", 0.75, 0.25, 0.5], ["Ge", "2c", 0.25, 0.25, 0.8768]], "relaxed_in": "r²SCAN", "starting_structure": "a calculated one from the Alexandria database"}, "values": {"plasma_frequency_eV": 4.6, "rms_fermi_velocity_1e5_m_per_s": 5.01, "resistivity_times_mean_free_path_1e-16_ohm_m2": 12.6, "lowest_plasma_frequency_eV": 3.68, "highest_plasma_frequency_eV": 5.0, "resistivity_times_mean_free_path_along_best_axis_1e-16_ohm_m2": 10.6, "resistivity_times_mean_free_path_along_worst_axis_1e-16_ohm_m2": 20.3}, "ground_state": {"method": "r²SCAN", "program": "dft", "energy_above_hull_meV_per_atom": 103, "magnetic_order": "none"}, "notes_on_the_results": {"notes": ["The plasma frequency is 5.00 eV in the ab plane and 3.68 along c, with a root mean square of 4.60. On their own k-mesh, these sums have 0.64 states per eV and atom at the Fermi level.", "The resistivity times λ is 10.6 × 10⁻¹⁶ Ω m² in the ab plane and 20.3 along c, with a harmonic mean of 12.6."]}, "run_times": {"this_property": ["r²SCAN single point with band energies, 2 runs (8 atoms, 294 k-points): 20 s (bands at 56 k-points) and 24 s (bands at 140 k-points) on 4 vCPUs (Intel Xeon).", "r²SCAN single point with band energies, 3 runs (8 atoms, 294 k-points): from 12 s (bands at 315 k-points) to 16 s (bands at 320 k-points) on 16 vCPUs (Intel Xeon), summing to 41 s.", "BoltzTraP2, band interpolation and Boltzmann transport, 3 runs (8 atoms, 5 bands): from 4 s (56 irreducible k-points) to 5 s (315 irreducible k-points) on 4 vCPUs (AMD EPYC), summing to 13 s.", "Together these used 15 vCPU-minutes."]}}